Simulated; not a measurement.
{"film": "Ir", "face": "Ir(100)", "precursor": "IrCp(CO)2", "co_reactants": ["N2H4"], "abbreviations": {"CpH": "cyclopentadiene, C5H6", "Cp": "cyclopentadienyl, C5H5"}, "about": "A calculated cycle of thermal atomic layer deposition (ALD), in growth on one face of the film itself, so it says nothing of nucleation on another material. Its values are calculated, and use a measurement only where they say so. The precursor and the process may never have been tried, and volatility wasn't calculated. * marks an adsorbed species, (g) a gas and (s) a solid. Formulas show which atoms are joined, and no multiple bonds.", "caveat": "In rev-vdW-DF2's tests of this slab with Cl, CO and an adatom, a finer k-mesh than the energies' moved an energy of adsorption by up to 0.009 eV (0.5%), a wider cell (where the site was the same) by 0.02 eV (0.9%), and more held layers by 0.06 eV (3.3%), where the percentages are of those energies' mean size. This face is as it was cut. A real clean Ir(100) takes on a denser, nearly hexagonal top layer, which many adsorbates undo, and which wasn't calculated.", "series": ["Thermal ALD on Ir(100) with N2H4, in which the metal's precursor changes", "Thermal ALD on Ir(100) from IrCp(CO)2, in which the co-reactant changes", "Thermal ALD from IrCp(CO)2 and N2H4, in which the film or its face changes"], "conditions": "IrCp(CO)2 at 10 Pa for 2 s, then N2H4 at 100 Pa for 10 s, each followed by 5 s in vacuum.", "method": {"slab": "The slab was cut from the crystal at rev-vdW-DF2's lattice (a = 3.859 Å), and is 7.7 Å thick, with its lowest 60% of atoms held. In rev-vdW-DF2 its surface energy is 22% above that of the lowest face that was tried, (111).", "dft": "Plane-wave PAW DFT in our DFT code. Each adsorbed fragment and each step was calculated alone on a slab about 11 to 14 Å wide. Learned potentials proposed poses and paths, and rev-vdW-DF2 gave the structures and the adsorbates' harmonic vibrations. r²SCAN+rVV10, optB88-vdW and RPBE are single points on those. optB88-vdW is close kin to rev-vdW-DF2, so their agreement shows little. RPBE has no dispersion, and can leave a molecule unbound on those structures, which acts as a false barrier to its landing, so its kinetics means little for bulky precursors.", "network": "The steps were listed by rule: the loss of each ligand, the scissions of small fragments, chosen transfers of H and of ligands, and the ways to volatile products. A step outside that list may be faster. A metal complex or silane that any of our cycles doses is taken only in the pose in which it lands, even where a step makes it on the face. Some have a form that is lower by 0.2 to about 2 eV, so such a step can be far too slow. A larger ligand breaks down only by the one or two routes that a rough search with the learned potential PET-MAD found easiest, and takes H in one order. That choice matters: for one Ru precursor, adding other cycles' carbon fragments cut the growth 7 to 600 times, and the precursor's own deposition thousands of times.", "rates": "Harmonic transition-state theory, on the adsorbates' own modes less a saddle's lowest, with those under 50 cm⁻¹ raised to that, and ideal gases with their full entropy. There's no tunnelling, and equivalent paths count once. Diffusion and a molecule's landing in its adsorbed state are assumed to have no barrier. An atom joins or leaves a solid, with no barrier, as a bare adatom. On a flat face a lone one usually lies well above the solid, so the last ligand may leave more easily at a real step or island. A metal atom can also do so with one of the face's O, as at a kink, and in a further run with one halogen. Either can give etching, which may or may not be real. Where DFT's layers of a compound film's own elements, or of Al or Zn, gather into islands, atoms also pass straight between those and the solids, which can speed etching as well as growth, though a step's values are a lone adatom's. Other atoms first have to leave theirs.", "simulation": "Our own mean-field rate equations, with 15 sites a nm² and nothing fitted to measurements, ran from the clean face for up to 100 cycles. Residues can go on building up for thousands, so even a growth that isn't marked as still changing may later fall, or stop. By-products never return, one with a metal, Si or B but no C or H leaves no faster than its vapour pressure in that functional allows (where it isn't also a reactant, and the calculated solids and 100 Pa of O2 can make it up; RPBE's is often many powers of ten above the others', and can give false etching), and the face keeps its structure. In a cycle, residues stay on top and block the face, and a solid that their chemical potentials favour is only noted. The precursor was also run by itself, on the steps that all its cycles on this face share, and once more with its metal's carbides, nitrides, oxides and phosphides free to grow and one atomic layer of the film within reach. Any carbon of its own can also become graphite, with no barrier, in a third such run, and in no other. In those three its own O, and its N except on a nitride, are crowded as its other fragments are. No other solid has a surface of its own, so the model can miss the growth of an oxide that ends a real window. The cycles ended sooner only where they repeated exactly, or were very slow to integrate. Any others are marked as still changing if their deposit varied by over 5% plus 0.005 atoms a nm² in the last 30, unless they swing. A swing's mean can depend on the time steps. Bare foreign adatoms that are under 1e-20 a site name no solid, unless the face also holds islands of them, or bare carbon chains.", "crowding": "A fragment's binding weakens as in DFT's layers of it, or of one with the same two or more atoms other than H, and steeply beyond the densest, which a small cell can make too sharp for a large ligand. Any other, and NH3, is raised by the layer's spreading pressure times its van der Waals footprint, and if it's volatile by at most its binding. Any attraction in DFT's layers is left out, unless single atoms gather into islands. A gas with a calculated vapour pressure counts as volatile above 1e-4 Pa, a sharp switch that can itself start or stop the growth. Only this cycle's own layers lend their curves, so another cycle on this face may crowd the same fragment differently. A molecule that may lie on top of the layer takes almost no room, so one that evaporates slowly can pile up past a layer. A metal complex's saddle is raised as its reactants are, and any other by the mean of its two sides. There are no hydrogen bonds between unlike species, so NH3 and H2O are hindered too much. In 5678 of our rev-vdW-DF2 calculations of a fragment or a saddle in a layer of another, made after this rule was chosen, the mean rise was 0.52 eV, and 0.80 eV by this rule, whose mean error was 0.50 eV (77% of the rises' mean size). 40% of those layers were of O, CO, Cl or F, and 75% on pure metals. A full layer can jam, since a step's products need their whole size in it, which can give a false lack of growth. Growth can be very sensitive to those sizes: making one residue 7% smaller cut one cycle's a hundredfold, and giving fragments that differ only in H their own sizes, in place of one, moved some onsets by over 200 K, in several functionals alike. The model also assumes that H crowds only H, that bare metal atoms crowd only each other, that a co-reactant's own O, N, halogen, Si, B, Al or Zn species crowd only each other (but for O beside a halide or oxide precursor), and that all the rest crowd each other. In DFT's layers those groups do crowd each other. The assumption stands in for a real layer's defects and for reactions on top of it, so the groups' amounts can add up to more than a real face holds. One further run has a single group. Where a layer was calculated in two cells, and its lone fragment binds more strongly in the wider one than in the narrower, that gain is left out, as is any smaller repulsion."}, "checks_against_measurements": ["This model missed our pass mark against published processes (70% of each outcome right, and temperatures within 50 K, better than guessing their median and 75% in order). So did an earlier version, whose cases guided its changes. It ran at its own doses, on flat faces, and is fitted to no case, but wasn't built blind to any. Growth counted, self-limited or not, at any temperature that the paper tried, unless one foreign solid stayed favoured. The figures are rev-vdW-DF2's. Its new cases are too few for a pass. Of 6 processes that grew the metal, it grew it in 3, but all of those are just old cases with one more dose. In 6 that grew an oxide or a nitride, it grew no metal, but nothing else either. For 7 precursors, its temperatures of decomposition were a mean 219 K from the published ones (42% of the absolute temperature; +162 K with its sign), or 120 K (23%; +40 K) if their carbon can become graphite, against 85 K for guessing their median. Many of the published ones are only upper bounds, and one is disputed. On the old cases, which are no test of the changes, it grew the metal in 19 of the 24 that did (RPBE in 4, and rev-vdW-DF2 in 2 if every adsorbate crowds every other), and wrongly in 3 of the 11 that didn't. It was off by 78 K (16%; +58 K) in 18 lowest reported temperatures of growth, against 47 K for guessing, and by 267 K (50%; +255 K) in 8 of decomposition, or 126 K (24%; +37 K) with graphite, against 86 K. Temperatures outside 50 to 650 °C count as those ends, and without graphite 9 of the 15 precursors didn't decompose below 650 °C. Most of the processes that grew the metal burn the ligands of Ru, Rh or Ir, and none confirms the model's growth from a chloride, or of a silicide or an aluminide.", "The model also missed our pass mark on published processes for Co, Cu, Ni, Pt, W and four nitrides, with no silicide or aluminide among them. They were listed beforehand, but the model was then changed after runs on closely related cycles, and a few weren't calculated. In rev-vdW-DF2 it grew the metal in 13 of 15 that did (7 if every adsorbate crowds every other, and 4 in RPBE), though two of those were only a Cu precursor's own decomposition. The count stayed at 13 until more of nitrogen's steps were added, which made it 14, but that came after these results had been seen, so the gain is no test. It grew the metal in just 2 of 12 more that had been set aside as poorer tests. It grew a conducting nitride in 2 of 10 that did, and only from 450 °C. Of 28 that gave an oxide, another nitride or nothing, it wrongly grew the conductor in 11 (4 with that crowding), and nothing in 14. With O₂ or O₃ as the only co-reactant, all 12 processes of Co, Cu, Ni and W really gave oxides, but it gave the metal in 7. It was off by a mean 122 K (23% of the absolute temperature; +89 K with its sign) in 11 lowest reported temperatures of growth, most of all on the nitrides, against 79 K for guessing their median. In 11 temperatures of decomposition, many only bounds and none on Cu or Ni, it was off by 264 K (51%; +264 K), or 135 K (26%; +84 K) with graphite, against 66 K. Those figures count as 650 °C the 2 that didn't grow below that, and the 7 that didn't decompose (1 with graphite).", "Against the tabulated enthalpies of 26 whole reactions of 12 precursors (halides, carbonyls and RuO₄), for each molecule of precursor, the mean absolute error was 1.57 eV (47% of the mean size) in rev-vdW-DF2, 1.59 (47%) in r²SCAN+rVV10, 1.94 (57%) in optB88-vdW and 1.76 (52%) in RPBE. Every one was too far uphill in every method, so the methods' spread doesn't show this error. VASP repeated three of them in all but RPBE, and was a further 0.05 to 0.36 eV uphill (2% to 13% of the error). In rev-vdW-DF2, 93 differences between them of over 0.3 eV (5.1 on average) were 15% off, and 95% had the right sign. So rev-vdW-DF2 missed our pass mark (0.5 eV and 15%). For 3 that burn two precursors' ligands, the mean absolute error was 5.53 eV (8.9% of the mean size) in rev-vdW-DF2, 4.46 (7.1%) in r²SCAN+rVV10, 5.67 (9.1%) in optB88-vdW and 4.88 (7.8%) in RPBE. So rev-vdW-DF2 missed our pass mark (the same).", "Against 15 barriers of small molecules on Ru, Rh, Ir and NiAl, derived from measurements (three are those of functionals that match molecular beams, one of them RPBE), the mean absolute error was 0.41 eV (46% of the mean size) in rev-vdW-DF2, 0.50 (55%) in r²SCAN+rVV10, 0.35 (39%) in optB88-vdW and 0.16 (18%) in RPBE. On average rev-vdW-DF2 put the 7 from the gas 0.56 eV (77%) too low, the 5 splittings on the surface 0.29 eV (31%) too low and the 3 recombinations 0.28 eV (22%) too high. In rev-vdW-DF2, 29 differences between them of over 0.2 eV (0.87 on average) were 58% off, and 86% had the right sign. So rev-vdW-DF2 missed our pass mark (0.2 eV and 25%, with differences under 50% off and 85% right in sign). RPBE met it. Trends between faces are barely tested. No measured case had a halogen, a precursor or a large ligand, or was on Mo or a silicide.", "Against 9 binding energies of H, O and small molecules on Ru, Rh and Ir, derived from measurements, the mean absolute error was 0.33 eV (29% of the mean size) in rev-vdW-DF2, 0.49 (43%) in r²SCAN+rVV10, 0.33 (29%) in optB88-vdW and 0.29 (25%) in RPBE. In rev-vdW-DF2, all of them were too strong. RPBE's error is mostly that of NH₃ and two alkanes, which it binds too weakly or not at all. In rev-vdW-DF2, 7 differences between them of over 0.2 eV (0.61 on average) were 25% off, and 100% had the right sign. So rev-vdW-DF2 missed our pass mark (0.2 eV and 25%, with differences under 50% off and 85% right in sign). Trends between faces are barely tested. No measured case had a halogen, a precursor or a large ligand, or was on Mo or a compound."], "this_network": {"fragments": 82, "steps": {"with a saddle": 114, "with no saddle on their lowest proposed path": 2, "with an estimated top": 3, "dropped, since a fragment of theirs falls apart by itself": 1, "left out for want of a value": 1}, "layers": 18, "left_out": ["C2H5* → CH3* + CH2*"]}, "how_steps_are_given": "Each functional's list is the reaction energy and the barrier (electronic, in eV), and log10 of the rate constant per second at 200, 300 and 400 °C. All are for the bare face, and count from reactants that lie apart, so crowding changes them. A rate is the constant times each reactant's coverage, and a landing's is for one site at its dose's pressure. The bonds and the prefactor are rev-vdW-DF2's, and the prefactor goes with the electronic barrier at 300 °C. The lists of fastest steps rank only scissions, chosen transfers and desorption, and not additions or most other reverse steps, which may be faster.", "cycle": {"simulation": "rev-vdW-DF2's at 375 °C", "outcome": "self-limited growth", "its last cycle's balance for each Ir atom, to two figures, without traces but with side reactions, which an endless supply of gas can make huge": "IrCp(CO)2(g) + 7.3e+06 N2H4(g) → Ir(s) + 0.53 C2H4(g) + 2.5 HCN(g) + 2 CO(g) + 6.2e+06 H2(g) + 4.5e+06 N2(g) + 1.4 CH4(g) + 5.6e+06 NH3(g)", "route": "One closed route along that cycle's net flows, for one unit of Ir. Others run beside it, so its net reaction needn't be the balance.", "net": {"reaction": "IrCp(CO)2(g) + 9/5 N2H4(g) → Ir(s) + 18/5 HCN(g) + 2 CO(g) + 3/2 H2(g) + 7/5 CH4(g)", "electronic energy, and free energy at 200, 300 and 400 °C with each gas at 1 bar, in eV": {"rev-vdW-DF2": [3.31, -1.48, -2.31, -3.15], "r²SCAN+rVV10": [3.74, -1.06, -1.89, -2.72], "optB88-vdW": [2.9, -1.9, -2.73, -3.56], "RPBE": [2.64, -2.16, -2.99, -3.82]}, "agreement": "The functionals agree on the sign at 300 °C, where they differ by up to 1.10 eV, or 44% of its mean size.", "by_other_methods": {"about": "Enthalpy at 298 K, partly from measurement. The gases and the solid's free atoms are in each method, in Gaussians, with rev-vdW-DF2's vibrations. The atoms condense by their elements' measured enthalpies of sublimation (CRC Handbook, 2000), and a compound forms from its elements in rev-vdW-DF2. It has no spin–orbit coupling, whose lowering of a heavy atom would put deposition further downhill. No rate or simulation uses it. Against the tabulated enthalpies of 12 reductions of gaseous halides and oxides by H₂, the mean absolute error was 0.46 eV (20% of the mean size) in ωB97M-V, 0.55 (23%) in ωB97M(2) and 0.35 (15%) in CCSD(T). So ωB97M-V missed our pass mark (0.5 eV and 15%). On the 26 reactions by which the slabs' methods were checked, the mean absolute error was 0.72 eV (21% of the mean size) in ωB97M-V, 0.85 (25%) in ωB97M(2) and 0.32 (9.4%) in CCSD(T). On the 3 that burn ligands, the mean absolute error was 1.68 eV (2.7% of the mean size) in ωB97M-V, 1.68 (2.7%) in ωB97M(2) and 0.32 (2.1%) in CCSD(T) (on the 1 that gave a value). No scored case had Rh or Ir.", "enthalpy_at_25_°C_eV": {"CCSD(T)": 1.53, "ωB97M-V": 1.82, "ωB97M(2)": 2.28}}}, "doses": [{"dose": "IrCp(CO)2", "sum": "IrCp(CO)2(g) → Ir(s) + CHCCHC* + 2 CO(g) + 3/2 H2(g) + C*", "steps": [{"step": "IrCp(CO)2(g) → IrCp(CO)2*", "rev-vdW-DF2": [-4.7, 0.0, 3.7, 3.6, 3.6], "r²SCAN+rVV10": [-5.28, 0.0, 3.7, 3.6, 3.6], "optB88-vdW": [-4.53, 0.0, 3.7, 3.6, 3.6], "RPBE": [-2.49, 0.0, 3.7, 3.6, 3.6]}, {"step": "IrCp(CO)2* → Ir(Cp)* + 2 CO*, with no saddle by assumption", "note": "Many starts of IrCp(CO)2* fell apart as they relaxed on the learned potential PET-MAD, so the simulation lets it split and rejoin with no saddle, beside any path that has one. DFT didn't test that.", "reaction_energy_eV": {"rev-vdW-DF2": -0.73, "r²SCAN+rVV10": -0.84, "optB88-vdW": -0.86, "RPBE": -1.46}}, {"step": "Ir(Cp)* → Ir(cyclo[CCHCHCHCH])* + H*", "rev-vdW-DF2": [0.17, 1.31, 0.0, 2.1, 3.6], "r²SCAN+rVV10": [0.06, 1.29, 0.2, 2.3, 3.7], "optB88-vdW": [0.31, 1.46, -1.6, 0.8, 2.4], "RPBE": [0.92, 1.86, -5.9, -2.8, -0.6], "bonds_at_the_saddle": "C–H 1.51 Å", "log10_prefactor": 13.6}, {"step": "Ir(cyclo[CCHCHCHCH])* → Ir* + cyclo[CCHCHCHCH]*", "rev-vdW-DF2": [0.23, 0.52, 7.5, 8.5, 9.2], "r²SCAN+rVV10": [0.31, 0.62, 6.4, 7.6, 8.4], "optB88-vdW": [0.17, 0.48, 8.0, 8.8, 9.5], "RPBE": [0.14, 0.48, 7.9, 8.8, 9.4], "bonds_at_the_saddle": "Ir–C 2.82 Å", "log10_prefactor": 13.1}, {"step": "cyclo[CCHCHCHCH]* → cyclo[CCCHCHCH]* + H*", "rev-vdW-DF2": [-0.08, 0.54, 8.5, 9.3, 9.9], "r²SCAN+rVV10": [-0.18, 0.5, 8.9, 9.7, 10.2], "optB88-vdW": [-0.03, 0.6, 7.8, 8.8, 9.4], "RPBE": [-0.08, 0.54, 8.4, 9.3, 9.9], "bonds_at_the_saddle": "C–H 1.51 Å", "log10_prefactor": 14.1}, {"step": "cyclo[CCCHCHCH]* → CCHCHCHC*", "rev-vdW-DF2": [-0.36, 0.94, 4.6, 6.3, 7.5], "r²SCAN+rVV10": [-0.5, 1.04, 3.5, 5.4, 6.8], "optB88-vdW": [-0.32, 0.83, 5.8, 7.3, 8.3], "RPBE": [-0.27, 0.72, 6.9, 8.2, 9.1], "bonds_at_the_saddle": "C–C 2.06 Å", "log10_prefactor": 14.5}, {"step": "CCHCHCHC* → CHCHC* + CHC*", "rev-vdW-DF2": [-0.04, 1.18, 1.4, 3.5, 4.9], "r²SCAN+rVV10": [-0.09, 1.25, 0.6, 2.8, 4.4], "optB88-vdW": [-0.02, 1.2, 1.1, 3.3, 4.8], "RPBE": [-0.06, 1.2, 1.2, 3.3, 4.8], "bonds_at_the_saddle": "C–C 2.04 Å", "log10_prefactor": 13.9}, {"step": "CHCHC* → CHC* + CH*", "rev-vdW-DF2": [-0.79, 1.01, 3.0, 4.8, 6.1], "r²SCAN+rVV10": [-0.9, 0.97, 3.4, 5.1, 6.3], "optB88-vdW": [-0.67, 1.04, 2.7, 4.5, 5.8], "RPBE": [-0.76, 1.05, 2.6, 4.5, 5.8], "bonds_at_the_saddle": "C–C 1.99 Å", "log10_prefactor": 13.7}, {"step": "2 CHC* → CHCCHC*", "rev-vdW-DF2": [0.23, 1.59, -4.1, -1.1, 1.0], "r²SCAN+rVV10": [0.32, 1.7, -5.3, -2.1, 0.1], "optB88-vdW": [0.22, 1.63, -4.5, -1.5, 0.7], "RPBE": [0.25, 1.61, -4.2, -1.2, 0.9], "bonds_at_the_saddle": "C–C 1.84 Å", "log10_prefactor": 12.9}, {"step": "CO* → CO(g)", "times": "2", "rev-vdW-DF2": [2.24, 2.24, -7.5, -3.5, -0.7], "r²SCAN+rVV10": [2.48, 2.48, -10.0, -5.6, -2.5], "optB88-vdW": [2.2, 2.2, -7.1, -3.2, -0.4], "RPBE": [1.87, 1.87, -3.6, -0.3, 2.0], "log10_prefactor": 16.2}, {"step": "CH* → C* + H*", "rev-vdW-DF2": [0.09, 1.03, 3.5, 5.2, 6.5], "r²SCAN+rVV10": [0.01, 1.06, 3.3, 5.0, 6.3], "optB88-vdW": [0.13, 1.09, 2.9, 4.8, 6.1], "RPBE": [0.14, 1.08, 3.0, 4.8, 6.1], "bonds_at_the_saddle": "C–H 1.46 Å", "log10_prefactor": 14.3}, {"step": "2 H* → H2*, with no saddle by assumption", "times": "3/2", "note": "Many starts of H2* fell apart as they relaxed on the learned potential PET-MAD, so the simulation lets it split and rejoin with no saddle, beside any path that has one. DFT didn't test that.", "reaction_energy_eV": {"rev-vdW-DF2": 1.24, "r²SCAN+rVV10": 1.51, "optB88-vdW": 1.13, "RPBE": 1.04}}, {"step": "H2* → H2(g)", "times": "3/2", "rev-vdW-DF2": [0.05, 0.05, 11.7, 11.6, 11.6], "r²SCAN+rVV10": [0.07, 0.07, 11.5, 11.5, 11.4], "optB88-vdW": [0.06, 0.06, 11.5, 11.5, 11.5], "RPBE": [-0.03, 0.0, 12.6, 12.3, 12.2], "log10_prefactor": 12.1}, {"step": "Ir* → Ir(s)", "reaction_energy_eV": {"rev-vdW-DF2": -0.85, "r²SCAN+rVV10": -0.91, "optB88-vdW": -0.74, "RPBE": -0.7}}]}, {"dose": "N2H4", "sum": "CHCCHC* + 9/5 N2H4(g) + C* → 18/5 HCN(g) + 7/5 CH4(g)", "steps": [{"step": "CHCCHC* → 2 CHC*", "rev-vdW-DF2": [-0.23, 1.36, -0.3, 2.1, 3.9], "r²SCAN+rVV10": [-0.32, 1.38, -0.5, 1.9, 3.7], "optB88-vdW": [-0.22, 1.4, -0.8, 1.7, 3.5], "RPBE": [-0.25, 1.36, -0.3, 2.1, 3.9], "bonds_at_the_saddle": "C–C 1.84 Å", "log10_prefactor": 14.1}, {"step": "N2H4(g) → N2H4*", "times": "9/5", "rev-vdW-DF2": [-1.96, 0.0, 5.2, 5.1, 5.1], "r²SCAN+rVV10": [-2.23, 0.0, 5.2, 5.1, 5.1], "optB88-vdW": [-1.9, 0.0, 5.2, 5.1, 5.1], "RPBE": [-1.03, 0.0, 5.2, 5.1, 5.1]}, {"step": "N2H4* → NH2NH* + H*", "times": "9/5", "rev-vdW-DF2": [-0.38, 0.66, 8.0, 8.9, 9.5], "r²SCAN+rVV10": [-0.48, 0.71, 7.4, 8.4, 9.2], "optB88-vdW": [-0.36, 0.69, 7.7, 8.7, 9.3], "RPBE": [-0.25, 0.7, 7.6, 8.6, 9.3], "bonds_at_the_saddle": "N–H 1.49 Å", "log10_prefactor": 14.7}, {"step": "NH2NH* → NHNH* + H*", "times": "9/5", "rev-vdW-DF2": [-0.85, 0.7, 7.4, 8.4, 9.1], "r²SCAN+rVV10": [-0.95, 0.71, 7.3, 8.4, 9.1], "optB88-vdW": [-0.79, 0.76, 6.8, 7.9, 8.7], "RPBE": [-0.74, 0.8, 6.3, 7.5, 8.4], "bonds_at_the_saddle": "N–H 1.39 Å", "log10_prefactor": 14.6}, {"step": "NHNH* → 2 NH*", "times": "9/5", "rev-vdW-DF2": [-0.54, 0.55, 8.4, 9.3, 9.9], "r²SCAN+rVV10": [-0.63, 0.62, 7.6, 8.6, 9.4], "optB88-vdW": [-0.51, 0.51, 8.8, 9.6, 10.2], "RPBE": [-0.46, 0.55, 8.4, 9.3, 9.9], "bonds_at_the_saddle": "N–N 2.04 Å", "log10_prefactor": 14.1}, {"step": "NH* → H* + N*", "times": "18/5", "rev-vdW-DF2": [0.27, 1.15, 2.8, 4.6, 5.9], "r²SCAN+rVV10": [0.26, 1.22, 2.0, 4.0, 5.4], "optB88-vdW": [0.3, 1.16, 2.7, 4.5, 5.8], "RPBE": [0.26, 1.09, 3.4, 5.1, 6.3], "bonds_at_the_saddle": "N–H 1.43 Å", "log10_prefactor": 14.7}, {"step": "CHC* + H* → C2H2*", "times": "2", "rev-vdW-DF2": [-0.21, 0.73, 5.1, 6.5, 7.4], "r²SCAN+rVV10": [-0.11, 0.81, 4.2, 5.8, 6.8], "optB88-vdW": [-0.27, 0.73, 5.1, 6.5, 7.4], "RPBE": [-0.26, 0.72, 5.2, 6.6, 7.5], "bonds_at_the_saddle": "C–H 1.47 Å", "log10_prefactor": 12.9}, {"step": "C2H2* → 2 CH*", "times": "2", "rev-vdW-DF2": [-0.46, 1.28, 0.3, 2.6, 4.2], "r²SCAN+rVV10": [-0.61, 1.28, 0.4, 2.7, 4.3], "optB88-vdW": [-0.34, 1.27, 0.4, 2.7, 4.3], "RPBE": [-0.44, 1.28, 0.3, 2.6, 4.2], "bonds_at_the_saddle": "C–C 2.02 Å", "log10_prefactor": 13.9}, {"step": "CH* → C* + H*", "times": "13/5", "values": "as above"}, {"step": "CH* + H* → CH2*", "times": "7/5", "rev-vdW-DF2": [0.81, 1.09, 1.9, 3.9, 5.3], "r²SCAN+rVV10": [0.95, 1.15, 1.2, 3.3, 4.8], "optB88-vdW": [0.68, 1.08, 1.9, 3.9, 5.3], "RPBE": [0.71, 1.07, 2.0, 4.0, 5.4], "bonds_at_the_saddle": "C–H 1.45 Å", "log10_prefactor": 13.4}, {"step": "CH2* + H* → CH3*", "times": "7/5", "rev-vdW-DF2": [0.41, 0.53, 7.2, 8.3, 9.0], "r²SCAN+rVV10": [0.46, 0.58, 6.7, 7.9, 8.7], "optB88-vdW": [0.39, 0.54, 7.2, 8.2, 9.0], "RPBE": [0.36, 0.51, 7.5, 8.5, 9.2], "bonds_at_the_saddle": "C–H 1.55 Å", "log10_prefactor": 12.9}, {"step": "CH3* + H* → CH4*", "times": "7/5", "rev-vdW-DF2": [0.41, 0.77, 5.6, 7.1, 8.2], "r²SCAN+rVV10": [0.62, 0.89, 4.2, 6.0, 7.3], "optB88-vdW": [0.26, 0.72, 6.0, 7.5, 8.5], "RPBE": [-0.02, 0.63, 7.0, 8.3, 9.3], "bonds_at_the_saddle": "C–H 1.43 Å", "log10_prefactor": 13.8}, {"step": "CH4* → CH4(g)", "times": "7/5", "rev-vdW-DF2": [0.14, 0.14, 11.2, 11.3, 11.3], "r²SCAN+rVV10": [0.2, 0.2, 10.6, 10.8, 10.9], "optB88-vdW": [0.18, 0.18, 10.8, 11.0, 11.1], "RPBE": [-0.11, 0.0, 13.0, 13.1, 13.1], "log10_prefactor": 12.6}, {"step": "C* + N* → CN*", "times": "18/5", "rev-vdW-DF2": [0.03, 1.57, -4.4, -1.4, 0.6], "r²SCAN+rVV10": [0.06, 1.68, -5.6, -2.4, -0.2], "optB88-vdW": [-0.06, 1.44, -2.9, -0.2, 1.7], "RPBE": [0.01, 1.53, -3.9, -1.0, 1.0], "bonds_at_the_saddle": "C–N 2.01 Å", "log10_prefactor": 12.4}, {"step": "CN* + H* → HCN*", "times": "18/5", "rev-vdW-DF2": [0.0, 0.71, 5.2, 6.6, 7.5], "r²SCAN+rVV10": [0.14, 0.79, 4.3, 5.8, 6.9], "optB88-vdW": [-0.03, 0.71, 5.2, 6.5, 7.5], "RPBE": [-0.03, 0.72, 5.2, 6.5, 7.5], "bonds_at_the_saddle": "C–H 1.44 Å", "log10_prefactor": 12.8}, {"step": "HCN* → HCN(g)", "times": "18/5", "rev-vdW-DF2": [2.28, 2.28, -6.6, -2.4, 0.5], "r²SCAN+rVV10": [2.52, 2.52, -9.1, -4.5, -1.3], "optB88-vdW": [2.14, 2.14, -5.0, -1.2, 1.6], "RPBE": [1.49, 1.49, 1.9, 4.6, 6.4], "log10_prefactor": 17.6}]}]}, "competing_reactions": {"fastest_steps_of_each_reactant_and_ligand": {"IrCp(CO)2*": [{"step": "IrCp(CO)2* → Ir(Cp)* + 2 CO*, with no saddle by assumption", "values": "as above"}, {"step": "IrCp(CO)2* → IrCp(CO)* + CO*", "note": "Its lowest proposed path had no saddle. Any further barrier is the height of a pose on that path over the lowest one.", "rev-vdW-DF2": [-0.41, 0.11, 11.6, 11.8, 12.0], "r²SCAN+rVV10": [-0.47, 0.06, 12.1, 12.2, 12.3], "optB88-vdW": [-0.45, 0.1, 11.7, 11.9, 12.1], "RPBE": [-0.52, 0.11, 11.6, 11.8, 11.9], "log10_prefactor": 12.8}, {"step": "IrCp(CO)2* → Ir(cyclo[CCHCHCHCH])(CO)2* + H*", "rev-vdW-DF2": [-0.59, 0.69, 6.8, 7.9, 8.7], "r²SCAN+rVV10": [-0.71, 0.6, 7.7, 8.6, 9.3], "optB88-vdW": [-0.55, 0.77, 5.9, 7.2, 8.1], "RPBE": [-0.56, 0.7, 6.7, 7.8, 8.6], "bonds_at_the_saddle": "C–H 1.37 Å", "log10_prefactor": 13.9}, {"step": "IrCp(CO)2* → IrCp(CO)2(g)", "rev-vdW-DF2": [4.7, 4.7, -30.9, -22.2, -16.1], "r²SCAN+rVV10": [5.28, 5.28, -37.2, -27.4, -20.5], "optB88-vdW": [4.53, 4.53, -29.1, -20.7, -14.8], "RPBE": [2.49, 2.49, -7.4, -2.8, 0.4], "log10_prefactor": 19.1}], "N2H4*": [{"step": "N2H4* → 2 NH2*", "rev-vdW-DF2": [-2.11, 0.26, 11.2, 11.6, 11.8], "r²SCAN+rVV10": [-2.27, 0.35, 10.2, 10.8, 11.2], "optB88-vdW": [-2.13, 0.22, 11.6, 11.9, 12.2], "RPBE": [-2.05, 0.23, 11.5, 11.9, 12.1], "bonds_at_the_saddle": "N–N 1.86 Å", "log10_prefactor": 13.9}, {"step": "N2H4* → NH2NH* + H*", "values": "as above"}, {"step": "N2H4* → N2H4(g)", "rev-vdW-DF2": [1.96, 1.96, -2.6, 0.9, 3.3], "r²SCAN+rVV10": [2.23, 2.23, -5.4, -1.4, 1.3], "optB88-vdW": [1.9, 1.9, -2.0, 1.4, 3.7], "RPBE": [1.03, 1.03, 7.3, 9.0, 10.2], "log10_prefactor": 18.1}], "(Cp)*": [{"step": "(Cp)* → CHCHCHCHCH*", "rev-vdW-DF2": [0.34, 0.94, 3.0, 4.7, 5.9], "r²SCAN+rVV10": [0.29, 0.91, 3.4, 5.0, 6.2], "optB88-vdW": [0.36, 0.99, 2.5, 4.3, 5.6], "RPBE": [0.38, 0.98, 2.6, 4.4, 5.6], "bonds_at_the_saddle": "C–C 1.98 Å", "log10_prefactor": 13.0}, {"step": "(Cp)* → cyclo[CCHCHCHCH]* + H*", "rev-vdW-DF2": [0.57, 1.29, 1.0, 3.2, 4.8], "r²SCAN+rVV10": [0.51, 1.31, 0.8, 3.0, 4.6], "optB88-vdW": [0.6, 1.32, 0.7, 2.9, 4.5], "RPBE": [0.62, 1.33, 0.7, 2.9, 4.5], "bonds_at_the_saddle": "C–H 1.62 Å", "log10_prefactor": 14.6}], "CO*": [{"step": "CO* → CO(g)", "values": "as above"}, {"step": "CO* → C* + O*", "rev-vdW-DF2": [0.7, 2.12, -10.3, -6.5, -3.8], "r²SCAN+rVV10": [0.64, 2.19, -11.0, -7.1, -4.3], "optB88-vdW": [0.81, 2.15, -10.7, -6.8, -4.0], "RPBE": [1.04, 2.48, -14.2, -9.7, -6.5], "bonds_at_the_saddle": "C–O 2.00 Å", "log10_prefactor": 12.1}]}, "the_precursor_alone": {"about": "One dose and purge of the precursor on the clean face at 400 °C, in rev-vdW-DF2's simulation.", "gases_given_off_less_taken_up_per_nm2": {"CO(g)": 6.9, "H2(g)": 4.3, "IrCp(CO)2(g)": -3.4, "C2H2(g)": 0.56, "CH2CHCCH(g)": 0.024}, "left_on_each_nm2": {"CHCCHC*": 3.6, "C*": 0.97, "C2*": 0.17}, "doubt": "For its gases to leave at 400 °C, the model's crowding has to weaken their binding: C2H2's by at least 1.2 eV. On a real face they may stay, or react in another way.", "one_of_its_routes": "IrCp(CO)2(g) → Ir(s) + 5/4 CHCCHC* + 2 CO(g) + 5/4 H2(g)", "steps": [{"step": "IrCp(CO)2(g) → IrCp(CO)2*", "values": "as above"}, {"step": "IrCp(CO)2* → Ir(Cp)* + 2 CO*, with no saddle by assumption", "values": "as above"}, {"step": "Ir(Cp)* → Ir(cyclo[CCHCHCHCH])* + H*", "values": "as above"}, {"step": "Ir(cyclo[CCHCHCHCH])* → Ir* + cyclo[CCHCHCHCH]*", "values": "as above"}, {"step": "cyclo[CCHCHCHCH]* → cyclo[CCCHCHCH]* + H*", "values": "as above"}, {"step": "cyclo[CCCHCHCH]* → CCHCHCHC*", "values": "as above"}, {"step": "CCHCHCHC* → CHCHC* + CHC*", "values": "as above"}, {"step": "CHCHC* → CHC* + CH*", "values": "as above"}, {"step": "CO* → CO(g)", "times": "2", "values": "as above"}, {"step": "CH* → C* + H*", "times": "1/2", "values": "as above"}, {"step": "CH* + C* → CHC*", "times": "1/2", "rev-vdW-DF2": [0.58, 1.93, -7.6, -4.0, -1.4], "r²SCAN+rVV10": [0.71, 2.06, -8.9, -5.1, -2.4], "optB88-vdW": [0.47, 1.88, -7.0, -3.5, -1.0], "RPBE": [0.56, 1.91, -7.3, -3.8, -1.3], "bonds_at_the_saddle": "C–C 1.95 Å", "log10_prefactor": 13.0}, {"step": "2 CHC* → CHCCHC*", "times": "5/4", "values": "as above"}, {"step": "2 H* → H2*, with no saddle by assumption", "times": "5/4", "values": "as above"}, {"step": "H2* → H2(g)", "times": "5/4", "values": "as above"}, {"step": "Ir* → Ir(s)", "values": "as above"}]}, "by_thermodynamics": {"about": "Each reactant's most favourable overall reaction by itself or with the film, whatever its rate, among the calculated solids and this network's gases, by rev-vdW-DF2's free energy at 300 °C.", "IrCp(CO)2": {"reaction": "IrCp(CO)2(g) → Ir(s) + 19/4 C(s) + CO2(g) + 5/4 CH4(g)", "electronic energy, and free energy at 200, 300 and 400 °C with each gas at 1 bar, in eV": {"rev-vdW-DF2": [-3.67, -4.13, -4.22, -4.3], "r²SCAN+rVV10": [-3.79, -4.25, -4.34, -4.42], "optB88-vdW": [-3.68, -4.13, -4.22, -4.31], "RPBE": [-2.6, -3.05, -3.14, -3.23]}, "agreement": "The functionals agree on the sign at 300 °C, where they differ by up to 1.20 eV, or 30% of its mean size."}, "N2H4": {"reaction": "N2H4(g) → 2 H2(g) + N2(g)", "electronic energy, and free energy at 200, 300 and 400 °C with each gas at 1 bar, in eV": {"rev-vdW-DF2": [-0.21, -1.88, -2.13, -2.38], "r²SCAN+rVV10": [-0.06, -1.73, -1.98, -2.23], "optB88-vdW": [-0.34, -2.0, -2.25, -2.51], "RPBE": [-0.4, -2.07, -2.32, -2.57]}, "agreement": "The functionals agree on the sign at 300 °C, where they differ by up to 0.34 eV, or 16% of its mean size."}}, "decomposition_in_the_gas": {"method": "Single points in Gaussian bases in our DFT code, on PBE0-D3(BJ) structures, for the single steps that a search with the learned potential OrbMol-v2 found likeliest. Saddles have transition-state theory's rates, and bonds that break without one a ceiling, from rejoining at every collision. The rates are for 10 Pa of the vapour in 100 Pa of N2, and are forward ones alone, so less is lost where the products rejoin. Surfaces, chains and routes of several steps aren't counted, and can be far faster. Against 5 measured rates of silanes' and aluminium alkyls' eliminations at high pressure, the rates were off by a mean factor of 18.1 in ωB97M-V, 19.8 in PBE0-D3(BJ) and 86.0 in r²SCAN-D4. As free-energy barriers, in ωB97M-V, 8 differences between them of over 0.2 eV (0.68 on average) were 29% off, and 100% had the right sign. So ωB97M-V missed our pass mark (tenfold, with differences under 50% off and 85% right in sign). No transition metal's rate was checked, nor the slowing at low pressure. These rates aren't in the simulation.", "IrCp(CO)2": {"fastest_at_400_°C": "IrCp(CO)2 → IrCp(CO) + CO", "doubts": ["Some of these results are doubtful; see the notes after them."], "log10 of a ceiling on the calculated channels' forward rate per second at 200, 300 and 400 °C": {"ωB97M-V": [-11.3, -6.1, -2.4], "PBE0-D3(BJ)": [-14.3, -8.5, -4.5], "r²SCAN-D4": [-14.4, -8.6, -4.6], "ωB97M(2)": [-14.0, -8.3, -4.4], "CCSD(T)": [-12.7, -7.2, -3.4]}, "notes_on_the_results": {"doubts": ["The fastest channel, IrCp(CO)2 → IrCp(CO) + CO, needs a change of spin, so its real rate may be lower by many powers of ten."]}}, "N2H4": {"fastest_at_400_°C": "N2H4 → 2 NH2", "doubts": ["The total lacks N2H4 → NHNH + H2, which has no rate but may be faster."], "log10 of a ceiling on the calculated channels' forward rate per second at 200, 300 and 400 °C": {"ωB97M-V": [-16.7, -11.6, -8.0], "PBE0-D3(BJ)": [-16.1, -11.1, -7.6], "r²SCAN-D4": [-13.5, -9.0, -5.9], "ωB97M(2)": [-16.8, -11.7, -8.1], "CCSD(T)": [-15.6, -10.7, -7.3]}}}}, "simulated_growth": {"about": "Simulated every 25 °C. Growth is the metal's atoms a nm² in the last cycle, and counts from 0.15. It's unlimited, as in chemical vapour deposition, if it's over 30 or if a dose of the precursor by itself still deposits over a quarter as much after 200 to 1,900 s of it, on the shared steps, which lack any traps or routes that this cycle's add. That deposit may then still be changing, by tenfold or more. What one reactant deposits otherwise is named at about that share, and etching is a net loss of the metal. Such rates assume an endless supply of gas. Self-limited growth needn't be saturated, since the cycle may clear the residues that stop a reactant by itself. A window is where growth is self-limited, the metal's share of the deposit is within 9 at.% of the film's, the precursor doesn't go on depositing with its residues, and no foreign solid is named. One is named only if it's favoured at the end of every dose (in unlimited growth, of the precursor's), among the elements and the incomplete set of compounds, nearly all binary, that were calculated. The face also has to hold over one atom a nm² of each of its foreign elements, even if only in whole ligands, so a solid may be favoured within a window too. Of several, the one that gains most for each of its atoms is named, though another may be more stable. Wherever growth passed those tests as self-limited, up to five cycles were also run with the precursor's dose 100 times as long, and likewise with that of any co-reactant with Al or Zn. The precursor's part of a deposit is its metal, and that co-reactant's is all the rest. Unless that part was then under 4.5 atoms a nm², or under 7.5 times the usual growth, whole runs followed with the dose 10 and 100 times as long, and one that swings gives its mean. A rise from one length to the next is steep if each usual dose's length adds over 0.15 atoms a nm², and over a quarter of the usual growth. Growth doesn't count as self-limited where that part passes 45 atoms a nm² (80 for the precursor on a metal, with a co-reactant of Si or B, or with one of Al or Zn where the precursor alone deposits under 0.15) with or after a steep rise, even if it then levels off. Where the hundredfold dose gave under 45, but over 13.5 and over 22.5 times the usual growth, a dose 1,000 times as long was run too, which counts only if its own rise is steep. All those runs start from the clean face, which a longer dose can poison sooner, so a rise can be missed. The amounts are given up to 400 °C, and not for the further runs. All four functionals put every checked deposition from a halide, a carbonyl or RuO4 too far uphill, by about half of its enthalpy's mean size, so a lack of growth, or etching, may be false even where they agree.", "doubt": "As the precursor lands, a ligand already lets go of much of its hold on the metal, so its binding includes that, and its first barriers aren't those of the whole molecule. Whether a search finds such a form is partly chance, and can make similar precursors' binding differ by over 2 eV. The precursor's carbon has no sink in the model's main runs, so any that stays shuts the face, and limits the growth by assumption. A lack of deposition by the precursor alone, or a window's upper end, is therefore no sign that it's stable. In the other limit, if its carbon can also become graphite with no barrier, which may be too easy, the precursor alone first goes on depositing at 250 °C in rev-vdW-DF2. Only bare C atoms and chains become graphite, so any other fragments can jam the face, and delay that by over 100 K. Whether rev-vdW-DF2 has a window rests on which adsorbates are assumed to crowd each other.", "rev-vdW-DF2": {"outcomes": {"50 to 275 °C": "no growth of Ir, with solid C favoured", "300 °C": "self-limited growth, with solid C favoured", "325 to 650 °C": "self-limited growth"}, "°C": [100, 150, 200, 250, 300, 350, 400], "Ir in a cycle": [0, 0.0062, 0.0069, 0.018, 0.54, 2.4, 2.7], "Ir from the precursor alone, with no sink for its carbon": [0.021, 0, 0, 0, 0, 0, 0], "Ir from the precursor alone, if its residues can form solids, and its carbon graphite, with no barrier": [0.021, 0, 0, 2.1, 4.1, 8.4, 53], "still_changing_in_the_last_cycle": "75 °C", "earlier_cycles_that_did_grow_where_the_last_doesn't,_if_ten_or_more": {"275 °C": 12}, "C left in broken ligands by its first dose": [10, 14, 17, 17, 17, 16, 16], "at_275_°C_where_the_cycles_give_no_growth": {"left_on_each_nm2": {"CHCCHC*": 3.0, "C*": 0.73, "CHCHCCH*": 0.46, "CHCHCCHC*": 0.16}, "most_limiting_step": "NHNH* → NHN* + H*, in the dose and purge of N2H4. Its barrier on the bare face is 1.15 eV. Made ten times faster both ways, it raises the growth a few cycles later from 0.14 to 0.52, the most of 44 tried that pile up no residue. Over the last 20 of 200 more cycles the mean growth is 0.6 with that haste, and 0.14 without."}}, "r²SCAN+rVV10": {"outcomes": {"50 to 300 °C": "no growth of Ir, with solid C favoured", "325 °C": "self-limited growth, with solid C favoured", "350 to 600 °C": "self-limited growth", "625 to 650 °C": "growth; the deposit rises steeply with a longer dose of IrCp(CO)2, to several layers"}, "°C": [100, 150, 200, 250, 300, 350, 400], "Ir in a cycle": [0.0066, 0, 0.007, 0.014, 0.12, 1.6, 2.6], "Ir from the precursor alone, with no sink for its carbon": [0.013, 0, 0, 0, 0, 0, 0], "Ir from the precursor alone, if its residues can form solids, and its carbon graphite, with no barrier": [0.013, 0, 0, 1.7, 3.6, 5.5, 25], "C left in broken ligands by its first dose": [9.7, 11, 17, 17, 17, 16, 16], "at_300_°C_where_the_cycles_give_no_growth": {"left_on_each_nm2": {"CHCCHC*": 2.6, "C*": 0.51, "CHCHCCH*": 0.51, "CHCHCCHCH*": 0.31}, "most_limiting_step": "NHNH* → NHN* + H*, in the dose and purge of N2H4. Its barrier on the bare face is 1.20 eV. Made ten times faster both ways, it raises the growth a few cycles later from 0.12 to 0.99, the most of 40 tried that pile up no residue. Over the last 20 of 200 more cycles the mean growth is 1 with that haste, and 0.12 without."}}, "optB88-vdW": {"outcomes": {"50 to 150 °C": "no growth of Ir, with solid C favoured", "175 °C": "self-limited growth, with solid C favoured", "200 to 275 °C": "no growth of Ir, with solid C favoured", "300 to 325 °C": "self-limited growth, with solid C favoured", "350 to 525 °C": "self-limited growth", "550 to 600 °C": "growth; the deposit rises steeply with a longer dose of IrCp(CO)2, to several layers", "625 to 650 °C": "unlimited growth, with solid C favoured"}, "°C": [100, 150, 200, 250, 300, 350, 400], "Ir in a cycle": [0, 0.045, 0.021, 0.025, 0.43, 3.5, 4.3], "Ir from the precursor alone, with no sink for its carbon": [0, 0.015, 0, 0, 0, 0, 0.026], "Ir from the precursor alone, if its residues can form solids, and its carbon graphite, with no barrier": [0, 0.015, 0, 0, 0, 2.0, 31], "still_changing_in_the_last_cycle": "250 °C", "earlier_cycles_that_did_grow_where_the_last_doesn't,_if_ten_or_more": {"200 °C": 13}, "C left in broken ligands by its first dose": [6.9, 2.1, 5.7, 20, 20, 18, 16], "at_150_°C_where_the_cycles_give_no_growth": {"left_on_each_nm2": {"Ir(Cp)*": 3.3, "H*": 0.32, "CHCHCCHCH*": 0.27, "CCHCHCHC*": 0.053}, "most_limiting_step": "Ir(Cp)* → Ir(cyclo[CCHCHCHCH])* + H*, in the dose and purge of N2H4. Its barrier on the bare face is 1.46 eV. Made ten times faster both ways, it raises the growth a few cycles later from 0.044 to 0.22, the most of 23 tried that pile up no residue. Over the last 20 of 200 more cycles the mean growth is 0.096 with that haste, and 0.044 without."}}, "RPBE": {"outcomes": {"50 °C": "no growth of Ir", "75 to 300 °C": "no growth of Ir, with solid C favoured", "325 °C": "self-limited growth, with solid C favoured", "350 to 650 °C": "self-limited growth"}, "°C": [100, 150, 200, 250, 300, 350, 400], "Ir in a cycle": [0, 0, 0, 0, 0.065, 0.93, 3.3], "Ir from the precursor alone, with no sink for its carbon": [0, 0, 0, 0, 0.027, 0, 0], "Ir from the precursor alone, if its residues can form solids, and its carbon graphite, with no barrier": [0, 0, 0, 0, 0.039, 0.59, 4.3], "C left in broken ligands by its first dose": [0.46, 0.11, 0.035, 0.065, 0.24, 2.0, 7.1], "at_300_°C_where_the_cycles_give_no_growth": {"left_on_each_nm2": {"C*": 2.9, "Ir(Cp)*": 1.7, "CHCCHC*": 0.18}, "most_limiting_step": "C* + N* → CN*, in the dose and purge of N2H4. Its barrier on the bare face is 1.53 eV. Made ten times faster both ways, it raises the growth a few cycles later from 0.065 to 0.1, the most of 34 tried that pile up no residue. Over the last 20 of 200 more cycles the mean growth is 0.1 with that haste, and 0.065 without."}}, "rev-vdW-DF2, if every adsorbate crowds every other": {"50 to 100 °C": "no growth of Ir", "125 to 425 °C": "no growth of Ir, with solid C favoured", "450 to 475 °C": "self-limited growth, with solid C favoured", "500 to 550 °C": "self-limited growth", "575 to 650 °C": "growth; the deposit rises steeply with a longer dose of IrCp(CO)2, to several layers"}}, "one_simulated_cycle": {"about": "Cycle 4 of rev-vdW-DF2's simulation at 375 °C, on each nm². Only the largest amounts are given.", "doses": [{"dose": "IrCp(CO)2", "gases_given_off_less_taken_up": {"CO(g)": 5.0, "H2(g)": 2.9, "IrCp(CO)2(g)": -2.5, "C2H2(g)": 0.057}, "left_after_its_purge": {"CHCCHC*": 3.3, "C*": 1.6, "C2*": 0.17}}, {"dose": "N2H4", "gases_given_off_less_taken_up": {"N2H4(g)": -18000000, "H2(g)": 16000000, "NH3(g)": 14000000, "N2(g)": 11000000, "HCN(g)": 6.2, "CH4(g)": 3.6, "C2H4(g)": 1.3}, "left_after_its_purge": {"C*": 2.9}}]}, "simulated_window_up_to_400_°C": {"rev-vdW-DF2": "325 to 400 °C", "r²SCAN+rVV10": "350 to 400 °C", "optB88-vdW": "350 to 400 °C", "RPBE": "350 to 400 °C", "agreement": "All have one, and share 350 to 400 °C.", "rev-vdW-DF2, if every adsorbate crowds every other": "none", "rev-vdW-DF2, if the steps whose tops weren't found have no barrier": "325 to 400 °C", "what the precursor's own deposition leaves of each window if its carbon can also become graphite with no barrier": {"rev-vdW-DF2": "none", "r²SCAN+rVV10": "none", "optB88-vdW": "none", "RPBE": "none"}, "caveat": "Within rev-vdW-DF2's window, a long dose of the precursor by itself favours solid C. It might go on decomposing on that solid, which the model can't show, so a real window may end far lower.", "solids_within_a_cycle": "At 375 °C rev-vdW-DF2 favours solid C after IrCp(CO)2, by 1.33 eV an atom. The model keeps such atoms on top, for another dose to remove, so a real film may be less pure, or that solid.", "self-limited growth, without the window's other conditions": {"rev-vdW-DF2": "300 to 400 °C", "r²SCAN+rVV10": "325 to 400 °C", "optB88-vdW": "175 and 300 to 400 °C", "RPBE": "325 to 400 °C"}}}